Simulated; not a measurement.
{"formula": "MgZn7Se8", "space_group": "F-43m", "property": "band gap", "method": {"name": "HSE06, without phonons or spin–orbit coupling, but for the values that name the coupling", "program": "dft", "known_error": "In our tests on 150 semiconductors to which it gave 1 to 4 eV, HSE06 missed the measured gap by 0.3 eV on average, and was up to about 1 eV too narrow in ionic ones."}, "notes": ["Whether the gap is direct is left open, since the calculated cell is nearly 8 copies of a smaller one, whose bands it folds together.", "The change that spin–orbit coupling makes to the gap is from HSE06 made self-consistent with it.", "In our tests on 16 gaps under 4 eV, HSE06 with the coupling was 0.2 eV narrower than measured on average, and it can be 1 eV narrower in an ionic crystal."], "structure": {"cell": {"a": 11.402}, "sites": [["Mg", "4a", 0, 0, 0], ["Zn", "4b", 0.5, 0.5, 0.5], ["Zn", "24g", 0, 0.25, 0.25], ["Se", "16e", 0.128, 0.128, 0.128], ["Se", "16e", 0.6251, 0.6251, 0.6251]], "relaxed_in": "r²SCAN", "starting_structure": "an ordered model of a disordered alloy, made by putting other elements into a structure from the Materials Project or the Crystallography Open Database and relaxing it with the learned potential PET-OMat"}, "values": {"band_gap_eV": 2.49, "gap_type": null, "least_direct_gap_eV": null, "band_gap_with_spin_orbit_eV": 2.35}, "ground_state": {"method": "r²SCAN", "program": "dft", "energy_above_hull_meV_per_atom": 9, "band_gap_eV": 1.95, "magnetic_order": "none"}, "run_times": {"this_property": ["HSE06 single point with band energies (16 atoms, 3×3×3 k-mesh, bands at 1 k-point): 40 s on 16 vCPUs (AMD EPYC).", "r²SCAN+SOC single point with band energies (16 atoms, 16 k-points, with a search for the band edges over many further k-points): 15 s on 16 vCPUs (Intel Xeon).", "HSE06+SOC single point (16 atoms, 3×3×3 k-mesh): 89 s on 32 vCPUs (AMD EPYC).", "Together these used 62 vCPU-minutes."]}}